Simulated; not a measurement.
{"formula": "PdAuZnIn", "space_group": "F-43m", "property": "Mössbauer parameters", "of": {"nucleus": "197Au"}, "method": {"name": "r²SCAN", "program": "dft", "known_error": "In our tests on ten salts, and no alloy, its splittings missed the measured ones by 0.4 mm/s on average, and by as much where they were small."}, "notes": ["The parameters are for atoms at rest. They are calculated with harder PAW data than usual. Velocities are for the γ ray of 77.3 keV.", "The values leave out spin–orbit coupling."], "values": {"sites": {"Au": {"isomer_shift_mm_per_s": null, "quadrupole_splitting_mm_per_s": 0}}}, "structure": {"cell": {"a": 6.435}, "sites": [["Pd", "4a", 0, 0, 0], ["Au", "4b", 0.5, 0.5, 0.5], ["Zn", "4c", 0.25, 0.25, 0.25], ["In", "4d", 0.75, 0.75, 0.75]], "relaxed_in": "r²SCAN", "starting_structure": "a calculated one from the Alexandria database"}, "ground_state": {"method": "r²SCAN", "program": "dft", "energy_above_hull_meV_per_atom": 85, "magnetic_order": "none"}, "notes_on_the_results": {"notes": ["At Au the isomer shift comes out as +2.14 mm/s.", "By Löwdin's projections, Au's d orbitals hold 9.70 electrons. These counts move charge from anions to cations, so they compare only between sites with like neighbours, and to about 0.03 electron.", "The isomer shift is against a source in Pt, from the density at the nucleus by a straight line that is fitted to the measured shifts of 12 sites. It misses those by nearly a fifth of their range, so the shift isn't given as a value."]}, "run_times": {"this_property": ["r²SCAN single point with electric field gradients, 2 runs (4 atoms, 800 eV cutoff): 32 s (18×18×18 k-mesh) and 74 s (25×25×25 k-mesh) on 4 vCPUs (AMD EPYC).", "r²SCAN single point (4 atoms, 15×15×15 k-mesh): 15 s on 4 vCPUs (AMD EPYC).", "Together these used 8.1 vCPU-minutes."]}}